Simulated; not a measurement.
{"formula": "RbKTcF6", "space_group": "P-31c", "property": "magnetic ground state among collinear orders", "method": {"name": "r²SCAN", "program": "dft", "known_error": "On insulators without a U in our tests, it told rightly whether a magnet has a net moment or is an antiferromagnet in 124 of 135, missed measured ordered moments by 0.4 μB on average, and gave an order to 9 of 22 that really have none. Its competing phases and elements may have used any of our builds. Put on one zero, their energies agreed within 0.13 meV per atom in nine of ten, but about one magnetic run in fifty ended in another state."}, "notes": ["The moments are spins alone, and a site's is that within a sphere whose radius is about 0.4 of its atom's shortest bond. That holds only a third to three quarters of a 4d or 5d ion's spin."], "caution": "Some of these results are doubtful; see the notes after them.", "values": {"magnetic_order": "ferromagnetic", "kind_of_order_is_decided_in_this_method": false, "net_moment_μB_per_formula_unit": 3.0, "magnetisation_T": 0.22, "site_moments_μB": {"Tc": 1.74, "F": 0.07}}, "structure": {"cell": {"a": 6.587, "c": 8.455}, "sites": [["Rb", "2c", "1/3", "2/3", 0.25], ["K", "2b", 0, 0, 0], ["Tc", "2d", "2/3", "1/3", 0.25], ["F", "12i", 0.0951, 0.4164, 0.6209]], "relaxed_in": "r²SCAN", "starting_structure": "a calculated one from the Alexandria database"}, "ground_state": {"method": "r²SCAN", "program": "dft", "energy_above_hull_meV_per_atom": 45}, "notes_on_the_results": {"notes": ["The lowest orders that were compared lie within 1 meV per magnetic atom of each other, so in this method the crystal would order only below about 10 K, if at all, unless other pairs of spins couple more strongly.", "The magnetic order is undecided, since the lowest states are too close to rank with confidence. One of them has opposed spins and no net moment, and the values are for another.", "This is the lowest state found from seven collinear starts. The gap depends on the order: in r²SCAN and on the same k-points, another state, with opposed spins and no net moment, has a gap that is 0.07 eV wider.", "Without a U, the gap in r²SCAN of a compound with moments on an open d shell can be several times too narrow."]}}